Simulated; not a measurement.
{"formula": "BaAgSeF", "space_group": "P4/nmm", "property": "self-trapping of a carrier as a small polaron", "of": {"carrier": "hole"}, "method": {"name": "r²SCAN supercell at one k-point, searched from several distortions in PBEsol, with the carrier's self-interaction avoided by taking its energy from an orbital of the distorted, neutral cell and its forces from a run with a twentieth of it", "program": "VASP 6.6.1, with our DFT code for the permittivities", "known_error": "In 34 cases in oxides and halides, of which only three were free holes, it agreed with measurement on whether a carrier traps itself."}, "notes": ["A starting distortion around a single atom was calculated for Se, Ag and F, and for no other element.", "The remaining notes are on the crystal's structure and ground state.", "r²SCAN puts Cu's and Ag's filled d levels too high, so such a compound's gap is typically 0.6 to 1.1 eV too narrow, and can close."], "values": {"trapping_energy_eV": 0.0}, "structure": {"origin_choice": 2, "cell": {"a": 4.354, "c": 9.489}, "sites": [["Ag", "2a", 0.75, 0.25, 0], ["Ba", "2c", 0.25, 0.25, 0.3411], ["Se", "2c", 0.25, 0.25, 0.8185], ["F", "2b", 0.75, 0.25, 0.5]], "relaxed_in": "r²SCAN", "starting_structure": "a calculated one from the Materials Project"}, "ground_state": {"method": "r²SCAN", "program": "our DFT code", "energy_above_hull_meV_per_atom": 0, "magnetic_order": "none"}, "notes_on_the_results": {"notes": ["The supercell has 48 atoms, and its images lie 9.7 Å apart. In that cell, at one mean-value k-point, away from Γ, VASP relaxed four starting distortions with PBEsol, in which none bound the hole, and then the likeliest of them with r²SCAN. In r²SCAN, at that k-point, the undistorted cell's highest filled orbital is 60% on Se and 37% on Ag, counting only what lies within spheres about the atoms.", "No self-trapped hole was found. From the likeliest starting structure it spread too far to count as localised in both functionals, even when the forces that it exerts on the atoms were artificially increased. So the trapping energy is given as 0. A large polaron, wider than the cell, isn't ruled out."]}, "run_times": {"this_property": ["Our DFT code, r²SCAN single point (8 atoms, 64 k-points): 11 s on 4 vCPUs (AMD EPYC).", "Our DFT code, r²SCAN DFPT Γ-point phonons, permittivity and Born charges with their ground state (8 atoms, 72 k-points, further k-points of its own for the field's response): 31 s on 16 vCPUs (AMD EPYC)."]}}